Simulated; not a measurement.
{"formula": "W2RuB2", "space_group": "Pnnm", "property": "relaxed structure and formation energy", "method": {"name": "r²SCAN", "program": "our DFT code", "known_error": "On alloys and other crystals with few anions or none in our tests, it missed measured formation enthalpies by 0.05 eV per atom and volumes by 1.5% on average. Its competing phases and elements may have used any of our builds. Put on one zero, their energies agreed within 0.13 meV per atom in nine of ten, but about one magnetic run in fifty ended in another state."}, "notes": ["A learned potential took the relaxation's first steps, and DFT finished it. No distortion of lower symmetry was looked for, except any that an order of spins or orbitals brings, so the crystal may be unstable against one.", "The values with spin–orbit coupling rest on a further run, with no atom moved. All the others leave it out. In our tests on six compounds, our DFT code and VASP differed by 0.01 eV per atom on average in the coupling's effect on the formation energy.", "The hull is built from a list of measured and predicted phases of these elements, in the same method. Most of those were relaxed by a learned potential and then loosely by DFT, which in a few left the potential's cell as it was.", "In our tests the cohesive energies of 22 transition metals missed by 0.4 eV per atom on average, and a compound carries its elements' errors in proportion.", "The states at the Fermi level are averaged over about 0.1 eV.", "A label such as W1 counts that element's sites, in the structure's order.", "The formation energy is relative to bcc W, hcp Ru and α-rhombohedral B."], "values": {"formation_energy_eV_per_atom": -0.321, "energy_above_hull_meV_per_atom": 0, "cohesive_energy_eV_per_atom": 7.24, "band_gap_eV": 0.0, "states_at_fermi_level_per_eV_per_atom": 0.58, "unenhanced_sommerfeld_coefficient_mJ_per_K2_per_mol_of_atoms": 1.37, "density_g_per_cm3": 14.71, "volume_Å3_per_atom": 11.07, "magnetic_order": "none", "formation_energy_with_spin_orbit_eV_per_atom": -0.305, "band_gap_with_spin_orbit_eV": 0.0, "states_at_fermi_level_with_spin_orbit_per_eV_per_atom": 0.56, "dimensions_of_bonding": 3, "is_polar": false, "nearest_neighbours_Å": {"B–B": 1.86, "Ru–B": 2.18, "W–B": 2.29}, "neighbours": {"W1": "7 B at 2.31 to 2.57 Å, 3 Ru (2 at 2.77 and 1 at 2.84 Å) and 7 W at 2.83 to 3.13 Å", "W2": "5 B (2 at 2.29, 2 at 2.30 and 1 at 2.68 Å), 5 Ru (2 at 2.80, 2 at 2.81 and 1 at 2.89 Å) and 6 W at 2.83 to 3.13 Å", "Ru": "3 B (2 at 2.18 and 1 at 2.42 Å), 3 Ru (1 at 2.72 and 2 at 3.09 Å) and 8 W at 2.77 to 2.89 Å", "B1": "1 B at 1.86 Å, 2 Ru at 2.18 Å and 6 W at 2.30 to 2.68 Å", "B2": "2 B at 1.86 and 1.89 Å (115° apart), 6 W (2 at 2.29, 2 at 2.31 and 2 at 2.33 Å) and 1 Ru at 2.42 Å"}, "lowest_mixture_of_other_formulas": [{"formula": "WB", "space_group": "I4_1/amd", "share_of_atoms": 0.6, "formation_energy_eV_per_atom": -0.379, "structure_is_from": "the Materials Project"}, {"formula": "WRu2B", "space_group": "C2/m", "share_of_atoms": 0.4, "formation_energy_eV_per_atom": -0.222, "structure_is_from": "our own calculations"}], "energy_above_that_mixture_meV_per_atom": -5}, "structure": {"cell": {"a": 7.468, "b": 9.6, "c": 3.088}, "sites": [["W", "4g", 0.0754, 0.1392, 0], ["W", "4g", 0.3089, 0.8689, 0], ["Ru", "4g", 0.1197, 0.6066, 0], ["B", "4g", 0.3774, 0.2669, 0], ["B", "4g", 0.3844, 0.4603, 0]], "relaxed_in": "r²SCAN", "before_relaxation": {"source": "a guess, made by putting other elements into another crystal's structure, and relaxing or resizing it with learned potentials", "space_group": "Pnnm", "cell": {"a": 7.493, "b": 9.608, "c": 3.068}, "sites": [["W", "4g", 0.0751, 0.1403, 0], ["W", "4g", 0.3078, 0.8683, 0], ["Ru", "4g", 0.1205, 0.6044, 0], ["B", "4g", 0.3765, 0.2672, 0], ["B", "4g", 0.3854, 0.4612, 0]]}}, "notes_on_the_results": {"notes": ["Another structure of this formula, one built by analogy with a form of W₂FeB₂, in space group Immm, lies 18 meV per atom above the crystal.", "The relaxed crystal is itself among the listed phases, one built by analogy with a form of Mo₂RuB₂.", "No lower state came from starting with parallel or opposed spins."]}, "run_times": {"relaxation_and_ground_state": ["The learned potential PET-MAD, first guess at the structure, which DFT may not use (20 atoms): 35 s on 4 vCPUs (AMD EPYC).", "Our DFT code, r²SCAN single point, 2 runs (20 atoms): 17 s (144 k-points, light settings) and 20 s (48 k-points, spin-polarised) on 4 vCPUs (AMD EPYC).", "Our DFT code, r²SCAN single point, 9 runs: from 11 s (20 atoms, 144 k-points, spin-polarised, light settings) to 29 s (40 atoms, 72 k-points, spin-polarised, light settings) on 16 vCPUs (AMD EPYC), summing to 2.5 min.", "Our DFT code, r²SCAN relaxation (20 atoms, 180 k-points, 5 steps): 14 s on 16 vCPUs (AMD EPYC).", "Our DFT code, r²SCAN single point with band energies (20 atoms, 216 k-points, bands at 198 k-points): 20 s on 16 vCPUs (AMD EPYC).", "Our DFT code, r²SCAN single point with density of states (20 atoms, 108 k-points, 864-point k-mesh for the density of states): 16 s on 16 vCPUs (AMD EPYC).", "Our DFT code, r²SCAN+SOC single point with density of states (20 atoms, 108 k-points, 864-point k-mesh for the density of states): 55 s on 16 vCPUs (AMD EPYC).", "Together these used 72 vCPU-minutes."]}}